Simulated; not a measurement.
{"formula": "BaCeO3", "space_group": "Pnma", "property": "elastic stiffness", "method": {"name": "r²SCAN, from the stresses under strains of about 1% with the atoms relaxed, at 0 K", "program": "dft", "known_error": "In our tests of r²SCAN on semiconductors and insulators without moments, the bulk modulus was typically 6% from the measured one (167 crystals), and the shear modulus 4%, mostly too high (57)."}, "notes": ["The constants are the independent ones, in Voigt's notation, with x along a and y in the plane of a and b.", "The first three moduli are a polycrystal's, as Hill's means of Reuss's and Voigt's bounds, and they give the sound speeds and the Debye temperature. The hydrostatic bulk modulus is a single crystal's, in the limit of zero pressure. The minimum conductivity is Cahill's estimate of what vibrations alone would carry in the same solid fully disordered, at high temperature, and isn't the crystal's.", "An elastically stable crystal can still have unstable vibrations.", "The remaining notes are on the crystal's structure and ground state.", "The gap in r²SCAN is typically 20 to 30% too narrow, by our tests."], "structure": {"cell": {"a": 6.238, "b": 8.799, "c": 6.249}, "sites": [["Ba", "4c", 0.0228, 0.25, 0.4927], ["Ce", "4a", 0, 0, 0], ["O", "4c", 0.4827, 0.25, 0.5789], ["O", "8d", 0.2215, 0.5427, 0.7224]], "relaxed_in": "r²SCAN", "starting_structure": "a measured one from the Crystallography Open Database"}, "values": {"bulk_modulus_GPa": 120, "shear_modulus_GPa": 50.7, "young_modulus_GPa": 133, "poisson_ratio": 0.31, "elastically_stable": true, "elastic_constants_GPa": {"C11": 182, "C12": 73.5, "C13": 93.0, "C22": 188, "C23": 93.5, "C33": 194, "C44": 51.0, "C55": 51.2, "C66": 51.0}, "density_g_per_cm3": 6.3, "hydrostatic_bulk_modulus_GPa": 120, "bulk_modulus_bounds_GPa": [120, 120], "shear_modulus_bounds_GPa": [50.6, 50.9], "universal_anisotropy_index": 0.03, "bulk_over_shear_modulus": 2.37, "young_moduli_along_x_y_z_GPa": [131, 137, 126], "linear_compressibilities_along_x_y_z_per_TPa": [3.17, 2.98, 2.2], "longitudinal_sound_speed_km_per_s": 5.46, "transverse_sound_speed_km_per_s": 2.84, "mean_sound_speed_km_per_s": 3.18, "debye_temperature_K": 367, "minimum_lattice_thermal_conductivity_W_per_m_K": 0.93}, "measured": ["The measured Debye temperature is 365 K, from the low-temperature heat capacity, on a polycrystal (Ahrens and Maier, Thermochimica Acta, 2006).", "Measured: density 6.355 g/cm³ (perovskite type, X-ray cell volume)."], "ground_state": {"method": "r²SCAN", "program": "dft", "energy_above_hull_meV_per_atom": 0, "magnetic_order": "none"}, "run_times": {"this_property": ["r²SCAN relaxation in a fixed cell for the elastic constants, 3 runs (20 atoms, 72 k-points): from 16 s (5 steps) to 33 s (4 steps) on 16 vCPUs, summing to 66 s.", "r²SCAN relaxation in a fixed cell for the elastic constants, 4 runs (20 atoms, 72 k-points): from 18 s (1 step) to 1.7 min (4 steps) on 4 vCPUs, summing to 4.4 min.", "Together these used 35 vCPU-minutes."]}}